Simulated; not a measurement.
{"formula": "C6H12ClNO3", "space_group": "P2_1", "property": "band gap", "method": {"name": "HSE06, without phonons or spin–orbit coupling, but for the values that name the coupling", "program": "dft", "known_error": "In our tests on crystals of molecules or rare-gas atoms, HSE06's gap was 2 to 4.6 eV narrower than our G₀W₀'s and 3.8 narrower than one measured band gap, though 0.3 above one edge of absorption."}, "notes": ["Coordinates of k are in the reciprocal axes of the conventional cell."], "structure": {"cell": {"a": 5.611, "b": 10.101, "c": 7.184, "beta": 106.39}, "sites": [["C", "2a", 0.0462, 0, 0.4899], ["C", "2a", 0.055, 0.7982, 0.8825], ["C", "2a", 0.084, 0.9355, 0.8067], ["C", "2a", 0.1373, 0.5828, 0.4397], ["C", "2a", 0.166, 0.5076, 0.2644], ["C", "2a", 0.2797, 0.0174, 0.9468], ["H", "2a", -0.0129, 0.8089, 0.011], ["H", "2a", 0.0533, 0.6806, 0.4021], ["H", "2a", 0.0818, 0.2428, 0.2286], ["H", "2a", 0.1993, 0.5711, 0.152], ["H", "2a", 0.2247, 0.0301, 0.0794], ["H", "2a", 0.2959, 0.1139, 0.8836], ["H", "2a", 0.3181, 0.4363, 0.3101], ["H", "2a", 0.3385, 0.6443, 0.7191], ["H", "2a", 0.3854, 0.7506, 0.0546], ["H", "2a", 0.455, 0.5102, 0.6343], ["H", "2a", 0.4603, 0.9685, 0.9813], ["H", "2a", 0.4843, 0.6634, 0.5431], ["O", "2a", 0.087, 0.0085, 0.3343], ["O", "2a", 0.1664, 0.9174, 0.6293], ["O", "2a", 0.2788, 0.7243, 0.9263], ["N", "2a", 0.3708, 0.6013, 0.5966], ["Cl", "2a", 0.4053, 0.2892, 0.655]], "relaxed_in": "r²SCAN+rVV10", "starting_structure": "a measured one from the Crystallography Open Database"}, "values": {"band_gap_eV": 6.2, "gap_type": "indirect", "valence_top_at": "zone-boundary point k = (0.5, 0, 0)", "conduction_bottom_at": "Γ", "least_direct_gap_eV": 6.28, "least_direct_gap_at": "Γ", "band_gap_with_spin_orbit_eV": 6.2}, "ground_state": {"method": "r²SCAN+rVV10", "program": "dft", "energy_above_hull_meV_per_atom": 146, "band_gap_eV": 5.07, "magnetic_order": "none"}, "notes_on_the_results": {"notes": ["Spin–orbit coupling doesn't change the gap in r²SCAN on this structure, and so is taken not to change HSE06's."]}, "run_times": {"this_property": ["HSE06 single point with band energies (46 atoms, 12 k-points, bands at 8 k-points): 31 s on 16 vCPUs (AMD EPYC).", "r²SCAN single point (46 atoms, 24 k-points): 15 s on 4 vCPUs (AMD EPYC).", "r²SCAN single point (46 atoms, 108 k-points): 18 s on 16 vCPUs (AMD EPYC).", "r²SCAN single point with band energies, 3 runs (46 atoms, 24 k-points): from 6 s (bands at 9 k-points) to 20 s (bands at 76 k-points) on 16 vCPUs (AMD EPYC), summing to 35 s.", "r²SCAN+SOC single point with band energies (46 atoms, 24 k-points, with a search for the band edges over many further k-points): 98 s on 16 vCPUs (AMD EPYC).", "Together these used 50 vCPU-minutes.", "Of these, the runs added for a study of the band edges with spin–orbit coupling (methods run: r²SCAN, r²SCAN+SOC) used 41 vCPU-minutes.", "A calculation may also rest on runs that weren't added for it."]}}